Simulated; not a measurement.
{"formula": "MgNiSnO4", "space_group": "Imma", "property": "relaxed structure and formation energy", "method": {"name": "r²SCAN+U (U = 2.4 eV on Ni)", "program": "dft", "known_error": "On oxides and halides with a U in our tests, it missed measured formation enthalpies by 0.03 eV per atom and volumes by 1% on average. Its competing phases and elements may have used any of our builds. Put on one zero, their energies agreed within 0.13 meV per atom in nine of ten, but about one magnetic run in fifty ended in another state."}, "notes": ["A learned potential took the relaxation's first steps, and DFT finished it. No distortion of lower symmetry was looked for, except any that an order of spins or orbitals brings, so the crystal may be unstable against one.", "The values with spin–orbit coupling rest on a further run, with no atom moved and the spins started along c. All the others leave it out.", "The hull is built from a list of measured and predicted phases of these elements, in the same method. Most of those were relaxed by a learned potential and then loosely by DFT, which in a few left the potential's cell as it was.", "The energies of the metals with a U, and of O₂, F₂ and Cl₂, each have a shift that is fitted to measured formation enthalpies.", "A label such as O1 counts that element's sites, in the structure's order.", "The formation energy is relative to hcp Mg, Ni's fitted energy, grey Sn and O₂'s fitted energy.", "Our list of phases has no other structure of this formula, so none was compared.", "Its gap is called direct or indirect in the zone of the magnetic cell, which is twice as large as the crystal's primitive cell and folds its bands.", "In our tests on oxides of divalent Mn or Ni, the gap in r²SCAN with a U was mostly too narrow, by up to 1.8 eV.", "r²SCAN+U can choose the wrong magnetic order, or give one to a crystal that really has none."], "values": {"formation_energy_eV_per_atom": -2.063, "energy_above_hull_meV_per_atom": 12, "band_gap_eV": 2.17, "gap_is_direct": true, "least_direct_gap_eV": 2.17, "density_g_per_cm3": 5.49, "volume_Å3_per_atom": 11.47, "magnetic_order": "antiferromagnetic", "kind_of_order_is_decided_in_this_method": true, "net_moment_μB_per_formula_unit": 0.0, "formation_energy_with_spin_orbit_eV_per_atom": -2.059, "band_gap_with_spin_orbit_eV": 2.17, "dimensions_of_bonding": 3, "is_polar": false, "nearest_neighbours_Å": {"Mg–O": 1.99, "Sn–O": 2.03, "Ni–O": 2.09}, "neighbours": {"Mg": "4 O (2 at 1.99 and 2 at 2.00 Å) [MgO₄ tetrahedron]", "Ni": "6 O (4 at 2.09 and 2 at 2.11 Å) [NiO₆ octahedron, angles 85 to 95°]", "Sn": "6 O (2 at 2.03 and 4 at 2.09 Å) [SnO₆ octahedron, angles 84 to 96°]", "O1": "1 Mg at 1.99 Å, 1 Sn at 2.03 Å and 2 Ni at 2.09 Å", "O2": "1 Mg at 2.00 Å, 2 Sn at 2.09 Å and 1 Ni at 2.11 Å"}, "shortest_distances_of_other_pairs_Å": {"Ni–Ni": 3.02, "Ni–Sn": 3.05, "Sn–Sn": 3.11, "Mg–Sn": 3.49, "Mg–Ni": 3.59, "Mg–Mg": 3.61}, "lowest_mixture_of_other_formulas": [{"formula": "MgNi3O4", "space_group": "Pm-3m", "share_of_atoms": 0.381, "formation_energy_eV_per_atom": -1.7, "structure_is_from": "our own calculations"}, {"formula": "Mg2SnO4", "space_group": "P4_122", "share_of_atoms": 0.333, "formation_energy_eV_per_atom": -2.595, "structure_is_from": "Alexandria"}, {"formula": "SnO2", "space_group": "P4_2/mnm", "share_of_atoms": 0.286, "formation_energy_eV_per_atom": -1.968, "structure_is_from": "the Materials Project"}], "energy_above_that_mixture_meV_per_atom": 12}, "structure": {"cell": {"a": 6.034, "b": 6.218, "c": 8.562}, "sites": [["Mg", "4e", 0, 0.25, 0.6344], ["Ni", "4c", 0.25, 0.25, 0.25], ["Sn", "4a", 0, 0, 0], ["O", "8h", 0, 0.0173, 0.2369], ["O", "8i", 0.2327, 0.25, 0.0035]], "relaxed_in": "r²SCAN+U (U = 2.4 eV on Ni)", "before_relaxation": {"source": "a calculated one from the Alexandria database", "space_group": "Imma", "cell": {"a": 6.1, "b": 6.287, "c": 8.653}, "sites": [["Mg", "4e", 0, 0.25, 0.6354], ["Ni", "4c", 0.25, 0.25, 0.25], ["Sn", "4a", 0, 0, 0], ["O", "8h", 0, 0.018, 0.2373], ["O", "8i", 0.234, 0.25, 0.0036]]}}, "notes_on_the_results": {"notes": ["Through its 4 O, Mg shares corners with 6 Ni and 6 Sn. Through its 6 O, Ni shares edges with 2 Ni and 4 Sn, and corners with 6 Mg. Through its 6 O, Sn shares edges with 4 Ni and 2 Sn, and corners with 6 Mg.", "The relaxed crystal is itself among the listed phases, one from Alexandria.", "Occupations of the d shells' natural orbitals, out of 1 for each spin, with U = 2.4 eV on Ni: Ni, majority 1.00 × 5 and minority 1.00 × 3, 0.15, 0.14."]}, "run_times": {"relaxation_and_ground_state": ["The learned potential PET-OMat, first guess at the structure, which DFT may not use (14 atoms): 14 s on 4 vCPUs (AMD EPYC).", "r²SCAN+U single point, 12 runs: from 9 s (14 atoms, 48 k-points, spin-polarised, light settings) to 39 s (28 atoms, 24 k-points, spin-polarised, light settings) on 4 vCPUs (AMD EPYC), summing to 3.6 min.", "r²SCAN+U single point, 3 runs (spin-polarised): from 9 s (56 atoms, 12 k-points, light settings) to 14 s (28 atoms, 108 k-points) on 16 vCPUs (AMD EPYC), summing to 33 s.", "r²SCAN+U relaxation (14 atoms, 4×4×4 k-mesh, spin-polarised, 5 steps): 11 s on 16 vCPUs (AMD EPYC).", "r²SCAN+U single point with band energies, 3 runs (28 atoms, spin-polarised): from 10 s (24 k-points, bands at 12 k-points) to 27 s (108 k-points, bands at 72 k-points) on 16 vCPUs (AMD EPYC), summing to 52 s.", "r²SCAN+U+SOC single point with band energies (28 atoms, 24 k-points, bands at 12 k-points): 2.9 min on 16 vCPUs (AMD EPYC).", "Together these used 87 vCPU-minutes."]}}